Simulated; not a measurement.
{"formula": "Ba2ZrSnO6", "space_group": "Fm-3m", "property": "vacancy", "of": {"defect": "Ba vacancy", "charge": 0}, "method": {"name": "r²SCAN supercell, relaxed in a fixed cell", "program": "dft", "known_error": "In 25 pure metals the vacancy's energy was 0.3 eV from the measured one on average and up to 1.1 eV off, and five vacancies other than O's in compounds with a gap were 0.2 to 1.1 eV too low; no alloy or metallic compound was checked, and of magnetic compounds only two oxides, whose O vacancies were 0.3 and 0.9 eV too high."}, "notes": ["It is in a supercell of 60 atoms that repeats every 10.2 Å.", "In the compound the chemical potential of Ba is at most its element's, and wherever it is lower, the vacancy costs less by as much.", "Only the neutral defect was calculated, though in a crystal with a gap a charged one may cost less.", "The values leave out spin–orbit coupling.", "The remaining notes are on the crystal's structure and ground state.", "The gap in r²SCAN is typically 20 to 30% too narrow, by our tests."], "caution": "Some of these results are doubtful; see the notes after them.", "values": {"formation_energy_with_its_atom_put_in_its_element_eV": 9.73, "the_same_with_no_atom_moved_eV": 10.62, "element_as": "bcc Ba (space group Im-3m)", "change_of_net_moment_muB": 1.9}, "structure": {"cell": {"a": 8.332}, "sites": [["Ba", "8c", 0.25, 0.25, 0.25], ["Zr", "4a", 0, 0, 0], ["Sn", "4b", 0.5, 0.5, 0.5], ["O", "24e", 0.2514, 0, 0]], "relaxed_in": "r²SCAN", "starting_structure": "a calculated one from the Materials Project"}, "ground_state": {"method": "r²SCAN", "program": "dft", "energy_above_hull_meV_per_atom": 0, "magnetic_order": "none"}, "notes_on_the_results": {"notes": ["Relaxing moves the nearest atoms: 12 O by 0.10 Å outwards.", "The crystal's gap in r²SCAN is 4.79 eV, and the vacancy leaves 2.0 holes in the valence band or near it. Electrons or holes crowd the band of so small a cell, and an estimate of that, 0.07 eV, has been taken off the energy.", "Many real oxides, nitrides and halides trap a hole on one or two anions beside a cation's vacancy, and a functional without exact exchange tends to spread it. So such a vacancy's empty levels may lie much deeper in the gap, and nothing here shows that it is a shallow acceptor.", "A learned potential (PET-OMat) gave DFT its first guess, and found no other low minimum by pushing the atoms around this vacancy. Two further starting structures for DFT had a new bond between two of the vacancy's anions. Those gave no clearly lower form. Also relaxed: the same site from a starting structure with bonded anions, 0.85 eV higher (its largest move is O's 1.62 Å and its shortest new contact is O–O at 1.49 Å); the same site from a starting structure with bonded anions, 1.20 eV higher (its largest move is O's 1.29 Å and its shortest new contact is O–O at 1.53 Å)."]}, "run_times": {"this_property": ["The learned potential PET-OMat, relaxations of a supercell with a vacancy (59 atoms, 1 defect position): 42 s on 16 vCPUs (AMD EPYC).", "r²SCAN relaxation in a fixed cell, 5 runs (8 k-points): from 15 s (59 atoms, 4 steps) to 30 s (59 atoms, 9 steps) on 16 vCPUs (AMD EPYC), summing to 2.0 min.", "r²SCAN single point, 8 runs (59 atoms, spin-polarised): from 21 s (8 k-points) to 48 s (3×3×3 k-mesh) on 16 vCPUs (AMD EPYC), summing to 3.9 min.", "r²SCAN single point, 2 runs (10 atoms): 7 s (48 k-points) and 12 s (162 k-points) on 4 vCPUs (Intel Xeon).", "Together these used 1.8 vCPU-hours.", "Its runs, timed or not, include those on the perfect crystal, but not any shared ones behind its element's energy."]}}